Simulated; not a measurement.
{"step": "SiI3CH2CHCH2* → CH2CHCH2* + SiI3*", "face": "CoSi(100)", "about": "Part of a network of reactions for the thermal atomic layer deposition of CoSi on itself. The slab was cut from the crystal at rev-vdW-DF2's lattice (a = 4.419 Å), and is 7.5 Å thick, with its lowest 50% of atoms held and Co and Si outermost. In rev-vdW-DF2 it had the lowest surface energy, by only 1 to 3%, of 29 endings of 6 low-index faces that aren't polar, each in its smallest cell, at chemical potentials midway between those of the film's equilibria with its two neighbouring solids. In rev-vdW-DF2's tests of this slab with Cl, CO and an adatom, a finer k-mesh than the energies' moved an energy of adsorption by up to 0.008 eV (0.5%), a wider cell (where the site was the same) by 0.005 eV (0.3%), and more held layers by 0.01 eV (0.7%), where the percentages are of those energies' mean size. The clean slab has no moment in rev-vdW-DF2, but r²SCAN+rVV10 has a magnetic state that is 20 meV an atom lower, which isn't used.", "method": "Plane-wave PAW DFT in our DFT code. rev-vdW-DF2 made the structures and vibrations, from starts that learned potentials proposed, and r²SCAN+rVV10, optB88-vdW and RPBE are single points on those structures. optB88-vdW is close kin to rev-vdW-DF2, so their agreement shows little, and RPBE has no dispersion, so it binds large fragments too weakly. A star marks what is adsorbed. Each fragment is alone in its cell on a clean face, where a film that grows is crowded and rough. Energies are electronic, with no zero-point energy unless they say so. The slab is Co48Si48, with its lowest 48 atoms held, in a cell of 1.17 nm² by 27.5 Å, with a dipole correction. Its k-mesh is 2×2 shifted for structures and 3×3 for energies, which are extrapolated from a Gaussian smearing of 0.2 eV. Each energy had a search for lower electronic states. rev-vdW-DF2's also tested for a magnet, and the other methods have spin only where it found one. Wavenumbers are with the slab held still, so by the reduced mass the stretch of a bond to one of its atoms is too low, by up to about half where that atom is much the lighter. Reactants and products are each at their lowest found, and apart, from runs that aren't among those timed here. For a metal complex that any cycle doses, a whole silane, H2, O2, O3 and N2O, that is only among the forms in which it lands from the gas. Free molecules and solids were relaxed in rev-vdW-DF2 too, in cells and meshes of their own, and each method has one cutoff for them and the slab. Atoms count as bonded within 1.22 times the sum of their covalent radii plus 0.1 Å, and hollows of different stacking aren't told apart.", "search": "The learned potential PET-MAD began 18 scans and 40 guesses with the bonds half made, and refined the lowest, which it also tried at 24 other places. Another learned potential climbed from 32 copies of the lowest tops. DFT tried 4 of the lowest paths, and a lower one may exist. Moves between sites and conformers are taken to be faster than the step. One calculator jumped between all these structures, which is the likely cause of any warning on its trajectory's energy.", "known_errors": ["Against 15 barriers of small molecules on Ru, Rh, Ir and NiAl, derived from measurements (three are those of functionals that match molecular beams, one of them RPBE), the mean absolute error was 0.41 eV (46% of the mean size) in rev-vdW-DF2, 0.50 (55%) in r²SCAN+rVV10, 0.35 (39%) in optB88-vdW and 0.16 (18%) in RPBE. On average rev-vdW-DF2 put the 7 from the gas 0.56 eV (77%) too low, the 5 splittings on the surface 0.29 eV (31%) too low and the 3 recombinations 0.28 eV (22%) too high. In rev-vdW-DF2, 29 differences between them of over 0.2 eV (0.87 on average) were 58% off, and 86% had the right sign. So rev-vdW-DF2 missed our pass mark (0.2 eV and 25%, with differences under 50% off and 85% right in sign). RPBE met it. Trends between faces are barely tested. No measured case had a halogen, a precursor or a large ligand, or was on Mo or a silicide.", "A random 162 steps were searched again on PET-MAD alone, about three times as hard and from another seed. In rev-vdW-DF2 its top was over 0.1 eV lower (about 14% of a typical barrier) in 24, and that much higher in 11. Only 10 of the lower ones were converged saddles that lead to the products, and those were at most 0.5 eV lower.", "As a test of the program alone, VASP made r²SCAN+rVV10 single points on the same structures for 1099 steps of smaller fragments without spin. Its barriers differed from our DFT code's by a mean 0.004 eV (0.6% of their mean size), and by at most 0.03."], "outcome": "The top is a saddle that was converged on DFT's forces, with a negative curvature along its mode. DFT relaxations from its two sides gave the structures before and after it. Those could stop at 0.05 eV/Å, so either may be a shelf and no true minimum.", "top_above_the_reactants_eV": {"r²SCAN+rVV10": 1.29, "optB88-vdW": 1.03, "RPBE": 1.01}, "top_above_the_free_molecule_eV": {"r²SCAN+rVV10": -1.37, "optB88-vdW": -1.33, "RPBE": 0.48, "signs": "differ, but only by RPBE's"}, "reaction_energy_eV": {"rev-vdW-DF2": -1.25, "r²SCAN+rVV10": -1.24, "optB88-vdW": -1.22, "RPBE": -1.21, "range": "0.04 eV, 3% of their mean size (0.03 eV without RPBE)", "signs": "agree"}, "rates": {"about": "By transition-state theory, at kT/h over the highest in free energy of the top and the two sides, with no tunnelling, diffusion or count of equivalent paths. Where two fragments meet, a constant is per site, and is to be multiplied by both coverages. The adsorbate's atoms vibrate harmonically on a rigid slab, with imaginary modes and those under 50 cm⁻¹ raised to that, which understates the entropy of what is loosely bound.", "°C": [200, 300, 400], "forward": {"rev-vdW-DF2_zero_point_change_to_the_top_eV": -0.06, "rev-vdW-DF2_prefactor_over_the_top_at_300_°C_per_s": "2.8e+13", "log10_rate_constant_per_s": {"rev-vdW-DF2": [2.7, 4.7, 6.0], "r²SCAN+rVV10": [0.3, 2.7, 4.3], "optB88-vdW": [3.0, 4.9, 6.3], "RPBE": [3.2, 5.1, 6.4], "range": [2.9, 2.4, 2.1], "range_without_RPBE": [2.7, 2.2, 2.0]}}, "backward": {"rev-vdW-DF2_zero_point_change_to_the_top_eV": -0.04, "rev-vdW-DF2_prefactor_over_the_top_at_300_°C_per_s": "1.1e+13", "log10_rate_constant_per_s": {"rev-vdW-DF2": [-11.1, -6.9, -3.9], "r²SCAN+rVV10": [-13.4, -8.8, -5.5], "optB88-vdW": [-10.5, -6.4, -3.5], "RPBE": [-10.3, -6.2, -3.3], "range": [3.1, 2.6, 2.2], "range_without_RPBE": [2.9, 2.4, 2.0]}}, "from_the_gas": {"about": "Of an ideal gas that is trapped at every collision, and then either leaves or takes this step, on 15 sites a nm².", "collisions_per_site_and_s_at_10_Pa": [3800.0, 3500.0, 3200.0], "log10_chance_per_collision": {"rev-vdW-DF2": [0.0, 0.0, 0.0], "r²SCAN+rVV10": [0.0, 0.0, 0.0], "optB88-vdW": [0.0, 0.0, 0.0], "RPBE": [-11.6, -10.6, -9.8], "range": [11.6, 10.6, 9.8], "range_without_RPBE": [0.0, 0.0, 0.0]}}}, "in_rev-vdW-DF2": {"apart": {"SiI3CH2CHCH2*": "C to 1 Co (×2); I to 1 Co (×2)", "CH2CHCH2*": "C to 1 Si; C to 1 Co (×2)", "SiI3*": "I to 1 Co (×2); Si to 1 Co"}, "along_the_path": {"before": {"eV_against_the_top_on_the_structures_mesh": -0.87, "parting_C6–Si9_Å": 1.91, "bonded": "C to 1 Co (×2); I to 1 Co (×2)"}, "top": {"eV_against_the_top_on_the_structures_mesh": 0.0, "parting_C6–Si9_Å": 2.4, "bonded": "C to 1 Co (×2); C to 1 Si; I to 1 Co (×2)"}, "after": {"eV_against_the_top_on_the_structures_mesh": -1.38, "parting_C6–Si9_Å": 5.32, "bonded": "C to 1 Co (×2); C to 1 Si; I to 1 Co (×3)"}}, "at_the_top": {"bonds_to_the_slab_Å": {"C1–Co(s)": [2.09], "C4–Co(s)": [2.15], "C6–Si(s)": [2.29], "I10–Co(s)": [2.59], "I12–Co(s)": [2.62]}, "own_bonds_Å": {"C1–C4": 1.41, "C4–C6": 1.47, "C6–Si9": 2.4, "Si9–I10": 2.66, "Si9–I11": 2.55, "Si9–I12": 2.71}, "bader_charge_e": -0.44, "bader_charges_e": {"C1": -0.13, "C4": -0.09, "C6": -0.36, "Si9": 0.86, "I10": -0.28, "I11": -0.38, "I12": -0.29}, "work_function_eV": {"clean": 4.79, "with_it": 4.86}, "d_band_centre_of_the_bonded_atoms_when_clean_eV": -1.05, "largest_move_of_a_slab_atom_Å": 0.18, "wavenumbers_cm-1": "380i 20 22 32 39 49 67 75 100 107 123 134 180 215 249 288 319 403 466 709 736 833 881 901 916 1012 1141 1208 1318 1375 1467 2907 3024 3025 3097 3110", "structure_Å": "C1 0.00 0.00 2.11; H2 1.08 -0.04 2.29; H3 -0.50 0.91 2.44; C4 -0.73 -1.20 2.04; H5 -1.81 -1.17 2.19; C6 -0.12 -2.54 2.14; H7 -0.60 -3.39 1.63; H8 0.88 -2.68 2.56; Si9 -1.22 -3.93 3.74; I10 -3.62 -3.59 2.65; I11 -1.79 -4.63 6.13; I12 -0.38 -6.27 2.68; Co(s) -0.43 -0.33 0.10; Si(s) 0.64 -2.47 -0.02; Co(s) -3.54 -3.46 0.06; Co(s) -0.43 -6.53 0.08"}}, "notes": ["SiI3CH2CHCH2* is taken as it lands from the gas, with no full bond from its Si to the slab. A form with one may be much lower, and may be the one in which it lands on another face."], "run_times": ["a search for a fragment's poses with the learned potential PET-MAD (108 atoms): 1,399 s on 16 vCPUs (Intel Xeon).", "a search for a step's saddles with the learned potential PET-MAD (108 atoms): 3,463 s on 16 vCPUs (AMD EPYC).", "rev-vdW-DF2 search for a saddle and its ends in our DFT code, with the learned potential PET-MAD choosing the steps, 2 runs (108 atoms): 743 to 2,076 s each on 16 vCPUs (AMD EPYC).", "rev-vdW-DF2 relaxation of a slab in our DFT code (96 atoms): 26 s on 16 vCPUs (AMD EPYC).", "rev-vdW-DF2 single point on a slab in our DFT code, with a search for lower electronic states, 3 runs (96 to 108 atoms): 41 to 705 s each on 16 vCPUs (AMD EPYC).", "r²SCAN+rVV10 single point on a slab in our DFT code, with a search for lower electronic states, 2 runs (96 to 108 atoms): 186 to 247 s each on 16 vCPUs (AMD EPYC).", "optB88-vdW single point on a slab in our DFT code, with a search for lower electronic states, 2 runs (96 to 108 atoms): 71 to 72 s each on 16 vCPUs (AMD EPYC).", "RPBE single point on a slab in our DFT code, with a search for lower electronic states, 2 runs (96 to 108 atoms): 64 to 111 s each on 16 vCPUs (AMD EPYC).", "searches for saddles and their ends with a learned potential, and not DFT (108 atoms): 26 s on one shared H100.", "rev-vdW-DF2 force constants of an adsorbate by finite differences in our DFT code, 2 runs (108 atoms): 634 to 738 s each on 16 vCPUs (AMD EPYC)."]}